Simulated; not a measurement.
{"series": "Added F atoms in amorphous In–Ga–Zn oxide (In:Ga:Zn = 2:1:1)", "what_changes": "the site", "about": "These values are gathered from the members' own records, and the series may have further members that aren't given here. A pair of members is compared in the methods that have both. The methods disagree on it if two put it in opposite orders, each by more than any stated margin, and it's otherwise too close to tell if one is within that margin. Signs are counted likewise. A percentage is null where the mean size is within the margin. Agreement between methods doesn't show that they're right.", "quantities": [{"quantity": "the formation energy at charge −1, in eV", "methods_and_checks": ["Plane-wave PAW DFT in our DFT code, in periodic amorphous cells of about 72 metal atoms that a learned potential quenched and r²SCAN relaxed. r²SCAN found the structures, and the hybrids are single points there. DD-PBE0 has 1/ε∞ of exact exchange, and HISS is a double range-separated hybrid. Each site is an O that was chosen at random, apart from its cell's others. \"HSE06, relaxed\" is no single point, but has each structure converged again in HSE06. At each charge DFT relaxed starting structures about the site. Where a first round of those gave a form of the wanted sort, with an even number of electrons, a learned potential proposed more. The lowest form of that sort was taken, which needn't be the lowest in the cell. Where hops were searched, it then settled, step by step, into any lower minimum that it reaches with its charge kept, either over less than 0.2 eV or, if that minimum is no hop away, by a way no higher than its lowest hop. The film wasn't annealed about it. Only the ion F⁻ was searched, between the film's atoms or in the place of an O that it pushes out. The first starts lay within about 3.5 Å of the chosen O, and were followed wherever they relaxed to. A formation energy has the Fermi level at the same method's conduction edge, counts F from ½F₂ at rest, and has Kumagai and Oba's correction for a charge's images. A site that has no such form, as one that traps nothing, has no value. At 30 sites of ten such defects in three compositions, r²SCAN's search was repeated with up to twice the starts and other random shakes. Of their 55 forms, 51 kept their energy within 0.05 eV. The other four differed by 0.3 to 0.5 eV (20 to 35% of r²SCAN's mean gap), two each way, so a search can miss a lower form. In cells four times as large, relaxed again in r²SCAN at the lower cutoff and with no new search, 55 formation energies moved by 0.13 eV, and 39 levels by 0.12 (root mean squares; both about 9% of that gap). Those of charged added O, of two holes and of two trapped electrons moved by up to 0.5. At the same structures, 16 r²SCAN levels differed in VASP by 0.04 eV, and 47 formation energies by 0.08 (root mean squares; 3 and 6% of that gap). No energy or level of this defect in an amorphous film was compared with a measurement, so those and their trends with composition are unchecked. In crystals, the enthalpies of making ZnF₂ and GaF₃ from their metals' oxides and F₂, with O₂ given off, were compared with measured ones, at 298 K and with r²SCAN's harmonic modes. HSE06's were 2.5% off (0.05 eV for each F; a root mean square), within our bar of 0.2 eV, r²SCAN's and DD-PBE0's 3%, and HISS's 6%. HSE06's gap of amorphous InGaZnO₄ is 21% under measured ones, and DD-PBE0's and HISS's are 8 to 9% over."], "members": [{"member": "cell 1, site 106", "note": "Its own metals are In2. A form of it settled lower while its hops were searched.", "r²SCAN": -3.2, "HSE06": -3.11, "DD-PBE0": -3.52, "HISS": -3.77, "HSE06, relaxed": -3.13}, {"member": "cell 1, site 74", "note": "Its own metals are InGa.", "r²SCAN": -2.99, "HSE06": -2.92, "DD-PBE0": -3.32, "HISS": -3.54, "HSE06, relaxed": -2.94}, {"member": "cell 2, site 107", "note": "Its own metals are In2Zn.", "r²SCAN": -3.06, "HSE06": -2.98, "DD-PBE0": -3.38, "HISS": -3.64, "HSE06, relaxed": -3.01}, {"member": "cell 2, site 152", "note": "Its own metals are InGaZn.", "r²SCAN": -2.79, "HSE06": -2.71, "DD-PBE0": -3.1, "HISS": -3.25, "HSE06, relaxed": -2.76}, {"member": "cell 3, site 115", "note": "Its own metals are InGaZn.", "r²SCAN": -3.24, "HSE06": -3.19, "DD-PBE0": -3.6, "HISS": -3.9, "HSE06, relaxed": -3.21}, {"member": "cell 3, site 146", "note": "Its own metals are InZn2.", "r²SCAN": -2.9, "HSE06": -2.88, "DD-PBE0": -3.31, "HISS": -3.72, "HSE06, relaxed": -2.92}, {"member": "cell 4, site 132", "note": "Its own metals are In2.", "r²SCAN": -3.12, "HSE06": -3.0, "DD-PBE0": -3.41, "HSE06, relaxed": -3.03}, {"member": "cell 4, site 79", "note": "Its own metals are In3Zn.", "r²SCAN": -3.12, "HSE06": -3.06, "DD-PBE0": -3.46, "HISS": -3.72, "HSE06, relaxed": -3.09}, {"member": "cell 5, site 146", "note": "Its own metals are In2.", "r²SCAN": -3.33, "HSE06": -3.23, "DD-PBE0": -3.61, "HISS": -3.71, "HSE06, relaxed": -3.26}, {"member": "cell 5, site 77", "note": "Its own metals are InGaZn. A form of it settled lower while its hops were searched.", "r²SCAN": -3.19, "HSE06": -3.03, "DD-PBE0": -3.42, "HISS": -3.5, "HSE06, relaxed": -3.07}, {"member": "cell 6, site 131", "note": "Its own metals are In3.", "r²SCAN": -2.92, "HSE06": -2.84, "DD-PBE0": -3.24, "HISS": -3.49, "HSE06, relaxed": -2.88}, {"member": "cell 6, site 99", "note": "Its own metals are InZn.", "r²SCAN": -2.81, "HSE06": -2.77, "DD-PBE0": -3.17, "HISS": -3.49, "HSE06, relaxed": -2.8}, {"member": "cell 7, site 160", "note": "Its own metals are In2."}, {"member": "cell 7, site 90", "note": "Its own metals are In2."}, {"member": "cell 8, site 147", "note": "Its own metals are Zn2.", "r²SCAN": -3.01, "HSE06": -2.99, "DD-PBE0": -3.39, "HISS": -3.62, "HSE06, relaxed": -3.02}, {"member": "cell 8, site 152", "note": "Its own metals are InGa.", "r²SCAN": -2.72, "HSE06": -2.51, "DD-PBE0": -2.88, "HISS": -2.87, "HSE06, relaxed": -2.57}]}, {"quantity": "the barrier of the lowest hop found at charge −1 (F moves to another place), in eV"}]}